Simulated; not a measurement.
{"formula": "Zr(HPO4)2", "space_group": "I4_1cd", "property": "electric field gradients and quadrupole couplings", "method": {"name": "r²SCAN", "program": "dft", "known_error": "In our tests on 74 crystals, 83 quadrupole couplings of various elements lay typically 10% from the measured ones, and within 25% four times in five, though small ones can be far off."}, "notes": ["The gradients are for atoms at rest. Vzz is the tensor's principal value of largest size. A coupling is the size of eQVzz/h, for the isotope's tabulated quadrupole moment Q (Stone, IAEA, INDC(NDS)-0833, 2021). A site's number counts its element's sites in the structure's order.", "Our tests had no ²H. Where water or a CH₃, NH₃ or NH₄ group turns, a measured coupling is an average, and can be far smaller.", "The remaining notes are on the crystal's structure and ground state.", "The gap in r²SCAN is typically 20 to 30% too narrow, by our tests."], "caution": "Some of these results are doubtful; see the notes after them.", "values": {"sites": {"Zr": {"Vzz_1e21_V_per_m2": 1.34, "asymmetry": 0.48, "isotope": "91Zr", "quadrupole_coupling_size_MHz": 5.72, "highest_NQR_line_MHz": 1.65}, "H": {"Vzz_1e21_V_per_m2": 3.83, "asymmetry": 0.1, "isotope": "2H", "quadrupole_coupling_size_MHz": 0.264, "highest_NQR_line_MHz": 0.205}, "P": {"Vzz_1e21_V_per_m2": 2.93, "asymmetry": 0.18}, "O1": {"Vzz_1e21_V_per_m2": 9.18, "asymmetry": 0.09, "Vzz_axis": "towards a neighbouring P", "isotope": "17O", "quadrupole_coupling_size_MHz": 5.68, "highest_NQR_line_MHz": 1.7}, "O2": {"Vzz_1e21_V_per_m2": 9.13, "asymmetry": 0.09, "Vzz_axis": "at right angles to c (towards a neighbouring P)", "isotope": "17O", "quadrupole_coupling_size_MHz": 5.65, "highest_NQR_line_MHz": 1.69}, "O3": {"Vzz_1e21_V_per_m2": 9.34, "asymmetry": 0.06, "Vzz_axis": "towards a neighbouring P", "isotope": "17O", "quadrupole_coupling_size_MHz": 5.78, "highest_NQR_line_MHz": 1.73}, "O4": {"Vzz_1e21_V_per_m2": 13.0, "asymmetry": 0.96, "Vzz_axis": "at 28° to the line to its nearest atom, an H", "isotope": "17O", "quadrupole_coupling_size_MHz": 8.06, "highest_NQR_line_MHz": 2.15}}}, "structure": {"cell": {"a": 11.334, "c": 10.802}, "sites": [["Zr", "8a", 0, 0, 0], ["H", "16b", 0.2065, 0.2366, 0.3417], ["P", "16b", 0.0393, 0.1963, 0.2528], ["O", "16b", 0.0053, 0.1293, 0.865], ["O", "16b", 0.0173, 0.3177, 0.7475], ["O", "16b", 0.0199, 0.1293, 0.1333], ["O", "16b", 0.1789, 0.21, 0.261]], "relaxed_in": "r²SCAN", "starting_structure": "a measured one from the Crystallography Open Database"}, "ground_state": {"method": "r²SCAN", "program": "dft", "energy_above_hull_meV_per_atom": 2, "magnetic_order": "none"}, "notes_on_the_results": {"notes": ["By Löwdin's projections, O1's p orbital along the axis of Vzz holds 1.55 electrons, and the two across it 1.77 each on average; O3's p orbital along the axis of Vzz holds 1.55 electrons, and the two across it 1.78 each on average; O4's p orbital along the axis of Vzz holds 1.45 electrons, and the two across it 1.81 each on average. These counts move charge from anions to cations, so they compare only between sites with like neighbours, and to about 0.03 electron. In our tests such counts followed large changes of a gradient, but not always those of about 10%.", "Where the asymmetry is near 1, Vzz's sign and axis say little."]}, "run_times": {"this_property": ["r²SCAN single point with electric field gradients (52 atoms, 4×4×4 k-mesh): 13 s on 16 vCPUs (AMD EPYC).", "r²SCAN single point (52 atoms, 4×4×4 k-mesh): 25 s on 16 vCPUs (AMD EPYC).", "Together these used 10 vCPU-minutes."]}}